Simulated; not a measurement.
{"formula": "TlCdCoCl5", "space_group": "C2/c", "property": "magnetic ground state among collinear orders", "method": {"name": "r²SCAN+U+rVV10 (U = 2.3 eV on Co)", "program": "dft", "known_error": "On oxides and halides with a U in our tests, it told rightly whether a magnet has a net moment or is an antiferromagnet in 158 of 184, missed measured ordered moments by 0.3 μB on average, and gave an order to 10 of 11 that really have none. Its competing phases and elements may have used any of our builds. Put on one zero, their energies agreed within 0.13 meV per atom in nine of ten, but about one magnetic run in fifty ended in another state."}, "notes": ["The moments are spins alone, and a site's is that within a sphere whose radius is about 0.4 of its atom's shortest bond.", "A label such as Cl2 counts that element's sites, in the structure's order.", "The values with spin–orbit coupling rest on a further run, with no atom moved and the spins started along c. All the others leave it out.", "In our tests on five chlorides and bromides, the gap in r²SCAN with a U was up to 1.5 eV too narrow."], "caution": "Some of these results are doubtful; see the notes after them.", "values": {"magnetic_order": "antiferromagnetic", "kind_of_order_is_decided_in_this_method": false, "net_moment_μB_per_formula_unit": 0.0, "site_moments_μB": {"Co": [2.59, -2.59], "Cl2": [0.04, -0.04], "Cl3": [0.04, -0.04]}, "with_spin_orbit": {"sizes_of_spin_moments_μB": {"Co": 2.59}}, "without_it_on_the_same_k_points": {"sizes_of_spin_moments_μB": {"Co": 2.59}}, "list_of_orders": [{"order": "the ground state's order (spins opposed in all of the Co–Co pairs at 5.21 Å and none at 6.29 Å)", "energy_meV_per_magnetic_atom": -0.4}, {"order": "spins opposed in none of the Co–Co pairs at 5.21 Å and all at 6.29 Å", "energy_meV_per_magnetic_atom": -0.4}, {"order": "spins opposed in half of the Co–Co pairs at 5.21 Å and half at 6.29 Å", "energy_meV_per_magnetic_atom": -0.4}, {"order": "spins opposed in none of the Co–Co pairs at 5.21 Å and half at 6.29 Å", "energy_meV_per_magnetic_atom": -0.3}, {"order": "parallel spins", "energy_meV_per_magnetic_atom": 0}]}, "structure": {"cell": {"a": 8.636, "b": 11.688, "c": 9.162, "beta": 112.02}, "sites": [["Tl", "4e", 0, 0.3509, 0.25], ["Cd", "4a", 0, 0, 0], ["Co", "4e", 0, 0.6844, 0.25], ["Cl", "4e", 0, 0.0853, 0.25], ["Cl", "8f", 0.119, 0.2067, 0.6146], ["Cl", "8f", 0.1844, 0.4241, 0.9472]], "relaxed_in": "r²SCAN+U+rVV10 (U = 2.3 eV on Co)", "starting_structure": "a calculated one from the Alexandria database"}, "ground_state": {"method": "r²SCAN+U+rVV10", "program": "dft", "energy_above_hull_meV_per_atom": 52}, "notes_on_the_results": {"notes": ["By their coarse meshes of k-points, the list's energies can be several meV off.", "The lowest orders that were compared lie within 1 meV per magnetic atom of each other, so in this method the crystal would order only below about 10 K, if at all, unless other pairs of spins couple more strongly.", "The magnetic order is undecided, since the lowest states are too close to rank with confidence. One of them has a net moment of 3.0 μB per formula unit, and the values are for another. Spins are opposed in all of the Co–Co pairs at 5.21 Å and in none at 6.29 Å. The spins form alternating (100) layers, 4.0 Å apart.", "This is the lowest state found from 11 collinear starts. The list's distances and energies, per Co, are from rougher runs with fewer k-points, on the structure relaxed from parallel spins. With the full k-points, and relaxed only where that promised a gain, this state lies 0.4 meV per Co below parallel spins. Relaxing this order promised next to no gain, so its structure is the one to which the parallel start relaxed. The gap depends on the order: in r²SCAN+U+rVV10 and on the same k-points, another state, with a net moment of 3.0 μB per formula unit, has a gap that is 0.16 eV narrower. The list leaves out further states, from −0.3 up.", "The electrons with a U may settle in several states, and this is the lowest that a search found in this cell."]}}